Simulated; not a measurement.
{"material": "amorphous Si₆₄Al₂₈P₈ oxide", "family": "silicate glasses and oxynitrides", "design": {"base": "Si", "second": "Al", "second_percent": 28, "third": "P", "third_percent": 8, "fourth": null, "fourth_percent": 0, "nitrogen": 0}, "nominal_atomic_percent": {"Al": 9.66, "O": 65.52, "P": 2.76, "Si": 22.07}, "method": "One cell of this glass, which learned potentials quenched from the melt and DFT then relaxed. One cell's values scatter about the glass's. Springs kept the hot anions from pairing. So fast a quench leaves more disorder than a real glass has, and the composition may really crystallise or unmix. VASP then calculated the cells in r²SCAN+rVV10 at one k-point, without spin. A cell counts as relaxed if no force is over 0.15 eV/Å. A learned potential proposes how the ions follow a strain or a field, and directions in which it slides are pinned. That can leave one cell's modulus a fifth too high. The moduli are Voigt's averages, an upper bound. Neighbours are counted within 1.32 times the cation's usual distance to its three nearest anions, and their means are over the cations. The mean bond length averages each kind of bond's median. The formation energy is from the elements' crystals and molecules, whose runs had their own cutoff and k-meshes, with no correction. The electrons' responses are plain r²SCAN's. The spectrum is of independent electrons on a finer mesh, with the empty bands raised by HSE06's shift. Tauc's line is fitted where α is 30,000 to 200,000 per cm, and no gap is given where it ends well below the cells' lowest transitions. The index is at 633 nm, from ε∞ in a finite field, with that spectrum's dispersion.", "check_against_measurements": {"summary": "Against measurements on dense films and bulk glasses of oxides and oxynitrides, this method's mean error, and its root-mean-square error in a change, were: density 1% low and 5% (45 cases); Young's modulus 18% low and 21% (29 cases); index 1% high and 3% (34 cases); dielectric constant κ 3% low and 37% (76 cases); Tauc gap 13% low and 23% (31 cases, and 1 with no value). Over amorphous materials of all sorts, they were 1% high and 2% for 50 bond lengths, and 1% high and 13% for 53 coordination numbers. No formation energy or thermal conductivity was compared.", "properties": {"density": {"bar": "met", "least_change_taken_as_resolved": "12%"}, "Young's modulus": {"bar": "missed, with an error in a change of 21% (23% among films), against a bar of 11% and 64% for predicting no change", "least_change_taken_as_resolved": "26%"}, "refractive index": {"bar": "missed, with an error in a change of 4.1% among films, against a bar of 3.5% and 19% for predicting no change", "least_change_taken_as_resolved": "7%"}, "dielectric constant κ": {"bar": "missed, with an error in a change of 37% (45% among films), against a bar of 15% and 90% for predicting no change", "least_change_taken_as_resolved": "57%"}, "Tauc gap": {"bar": "missed, with an error in a change of 23%, against a bar of 9% and 39% for predicting no change", "least_change_taken_as_resolved": "26%"}, "mean bond length": {"bar": "missed, with an error in a change of 2.7% among films, against a bar of 2% and 22% for predicting no change", "least_change_taken_as_resolved": "4%"}, "mean coordination number": {"bar": "missed, with an error in a change of 13% (15% among films), against a bar of 10% and 69% for predicting no change", "least_change_taken_as_resolved": "17%"}}}, "atoms_in_the_cell": {"Al": 10, "O": 64, "P": 2, "Si": 22}, "density_g_per_cm3": 2.297, "youngs_modulus_gpa": 69.964, "mean_coordination": 4.059, "mean_bond_length_angstrom": 1.657, "formation_energy_ev_per_atom": -3.005, "bulk_modulus_gpa": 40.674, "shear_modulus_gpa": 28.832, "failures": [], "structure_from_the_learned_potential": {"cubic_cell_side_angstrom": 11.288, "positions_angstrom": {"Al": [[1.766, 5.924, 6.659], [8.771, 10.095, 11.164], [7.515, 6.613, 7.562], [8.156, 9.325, 7.266], [3.948, 4.11, 5.413], [9.252, 2.619, 7.573], [4.663, 6.846, 6.501], [1.59, 10.882, 7.74], [0.179, 9.384, 10.197], [7.118, 0.687, 7.043]], "O": [[0.143, 0.532, 7.973], [8.951, 2.06, 2.343], [8.86, 0.922, 8.042], [3.837, 2.236, 8.486], [1.885, 6.769, 10.964], [1.865, 0.575, 3.974], [5.071, 0.201, 9.549], [10.207, 4.756, 4.376], [6.765, 6.978, 10.557], [7.088, 2.99, 0.761], [1.71, 10.042, 9.314], [2.789, 9.472, 4.854], [0.94, 10.171, 0.291], [9.78, 9.803, 7.414], [11.188, 7.763, 9.731], [3.577, 8.219, 6.806], [8.589, 4.641, 2.245], [8.977, 8.361, 11.236], [8.931, 5.774, 10.241], [0.027, 1.133, 2.317], [5.543, 0.865, 1.412], [3.158, 4.991, 1.152], [7.157, 10.379, 10.676], [4.374, 0.056, 3.731], [1.293, 9.426, 6.814], [5.296, 9.622, 2.004], [4.811, 2.515, 10.855], [4.299, 6.384, 10.318], [0.801, 4.63, 5.978], [8.116, 6.413, 4.09], [5.601, 4.23, 5.934], [0.522, 2.842, 4.267], [6.92, 0.044, 3.412], [1.596, 7.335, 5.58], [2.983, 0.247, 7.059], [5.284, 8.833, 9.462], [9.618, 3.508, 0.167], [3.786, 7.53, 1.368], [9.627, 3.622, 8.865], [2.738, 0.859, 10.549], [7.88, 5.076, 6.94], [9.437, 11.129, 3.791], [1.508, 6.222, 8.313], [0.105, 5.075, 10.202], [7.604, 2.527, 6.83], [4.839, 3.267, 2.101], [3.47, 5.55, 6.378], [10.241, 2.949, 6.158], [3.391, 2.573, 5.909], [5.75, 7.193, 5.152], [2.719, 9.813, 2.405], [7.8, 10.736, 5.872], [7.787, 3.829, 4.599], [5.47, 1.049, 6.744], [3.564, 9.779, 11.28], [9.318, 10.993, 1.201], [2.227, 2.712, 2.295], [7.675, 8.945, 3.997], [10.038, 10.486, 9.859], [8.259, 7.772, 8.671], [5.745, 6.719, 8.029], [6.921, 10.357, 8.087], [3.396, 4.536, 3.822], [7.865, 7.854, 6.302]], "P": [[11.089, 3.79, 5.23], [2.295, 8.613, 6.037]], "Si": [[8.65, 4.921, 3.814], [2.269, 10.61, 10.78], [3.288, 6.376, 0.33], [8.35, 7.27, 10.269], [6.08, 10.252, 9.522], [10.049, 11.099, 8.299], [9.765, 0.648, 2.383], [5.47, 7.243, 9.643], [8.008, 10.524, 4.267], [3.373, 3.911, 2.363], [2.909, 10.665, 3.762], [8.561, 3.273, 1.357], [7.259, 7.593, 4.775], [5.546, 11.109, 2.63], [3.842, 9.136, 1.447], [1.203, 1.816, 3.169], [4.102, 1.465, 9.862], [9.904, 4.474, 10.178], [5.595, 2.419, 0.97], [0.846, 6.455, 9.748], [3.951, 1.526, 6.987], [7.126, 3.915, 6.079]]}}, "structure_relaxed_by_dft": {"cubic_cell_side_angstrom": 11.258, "positions_angstrom": {"Al": [[1.755, 5.903, 6.635], [8.735, 10.072, 11.14], [7.505, 6.592, 7.539], [8.131, 9.298, 7.25], [3.936, 4.104, 5.398], [9.228, 2.6, 7.549], [4.65, 6.826, 6.485], [1.584, 10.843, 7.723], [0.166, 9.358, 10.19], [7.096, 0.683, 7.025]], "O": [[0.146, 0.534, 7.958], [8.944, 2.074, 2.363], [8.828, 0.915, 8.032], [3.809, 2.235, 8.45], [1.881, 6.779, 10.938], [1.846, 0.561, 3.982], [5.042, 0.206, 9.522], [10.177, 4.732, 4.352], [6.744, 6.963, 10.531], [7.086, 2.958, 0.738], [1.697, 10.01, 9.299], [2.796, 9.442, 4.858], [0.929, 10.144, 0.309], [9.758, 9.771, 7.397], [11.141, 7.744, 9.712], [3.566, 8.193, 6.808], [8.55, 4.645, 2.22], [8.954, 8.342, 11.223], [8.907, 5.749, 10.207], [0.043, 1.14, 2.294], [5.509, 0.864, 1.4], [3.142, 4.967, 1.139], [7.123, 10.345, 10.649], [4.362, 0.06, 3.727], [1.288, 9.39, 6.801], [5.301, 9.593, 2.006], [4.792, 2.53, 10.82], [4.284, 6.348, 10.28], [0.781, 4.619, 5.965], [8.092, 6.392, 4.092], [5.585, 4.223, 5.919], [0.525, 2.84, 4.253], [6.913, 0.063, 3.402], [1.599, 7.312, 5.554], [2.974, 0.232, 7.033], [5.247, 8.806, 9.43], [9.614, 3.487, 0.168], [3.798, 7.501, 1.361], [9.622, 3.603, 8.835], [2.72, 0.867, 10.533], [7.877, 5.059, 6.915], [9.434, 11.101, 3.781], [1.499, 6.221, 8.284], [0.12, 5.064, 10.186], [7.581, 2.512, 6.817], [4.853, 3.278, 2.1], [3.459, 5.531, 6.37], [10.206, 2.929, 6.131], [3.372, 2.562, 5.871], [5.713, 7.186, 5.124], [2.718, 9.777, 2.406], [7.79, 10.71, 5.859], [7.764, 3.799, 4.577], [5.453, 1.044, 6.713], [3.556, 9.752, 11.255], [9.283, 10.989, 1.189], [2.254, 2.687, 2.299], [7.658, 8.929, 3.973], [10.003, 10.455, 9.842], [8.238, 7.759, 8.65], [5.735, 6.697, 7.998], [6.896, 10.327, 8.063], [3.391, 4.548, 3.813], [7.823, 7.84, 6.285]], "P": [[11.052, 3.775, 5.212], [2.293, 8.584, 6.03]], "Si": [[8.619, 4.904, 3.794], [2.256, 10.585, 10.764], [3.281, 6.353, 0.324], [8.334, 7.25, 10.247], [6.047, 10.223, 9.492], [10.022, 11.067, 8.283], [9.751, 0.658, 2.376], [5.452, 7.217, 9.609], [7.999, 10.505, 4.253], [3.377, 3.906, 2.36], [2.9, 10.631, 3.766], [8.548, 3.266, 1.352], [7.23, 7.579, 4.753], [5.537, 11.088, 2.625], [3.846, 9.106, 1.449], [1.21, 1.81, 3.167], [4.078, 1.474, 9.833], [9.892, 4.454, 10.15], [5.585, 2.418, 0.961], [0.845, 6.447, 9.724], [3.934, 1.518, 6.953], [7.11, 3.899, 6.06]]}}, "run_times": ["melt and quench on the learned potential PET-MAD-S 1.6 (with VASP's single points, to correct its pressure), 6 runs (96 to 99 atoms): 5,281 to 7,601 s each on 4 vCPUs (AMD EPYC).", "r²SCAN+rVV10 relaxation in VASP, 6 runs (96 to 99 atoms): 255 to 454 s each on 16 vCPUs (AMD EPYC, Intel Xeon).", "r²SCAN response to a field in VASP, 4 runs (96 to 99 atoms): 891 to 1,230 s each on 16 vCPUs (AMD EPYC, Intel Xeon).", "r²SCAN response to a field in VASP (again, by damped steps, as the Born charges had missed their sum rule), 2 runs (96 to 99 atoms): 1,555 to 1,856 s each on 16 vCPUs (AMD EPYC).", "r²SCAN+rVV10 force constants in VASP, 4 runs (96 to 99 atoms): 343 to 610 s each on 16 vCPUs (AMD EPYC, Intel Xeon).", "r²SCAN+rVV10 elastic constants in VASP, 6 runs (96 to 99 atoms): 716 to 1,151 s each on 16 vCPUs (AMD EPYC).", "HSE06 levels in VASP, 4 runs (96 to 99 atoms): 100 to 145 s each on 16 vCPUs (AMD EPYC, Intel Xeon).", "r²SCAN optical spectrum in VASP, 4 runs (96 to 99 atoms): 301 to 596 s each on 16 vCPUs (AMD EPYC, Intel Xeon)."]}